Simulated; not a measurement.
{"formula": "FePtAl2", "space_group": "Fm-3m", "property": "orbital make-up of the electronic states", "method": {"name": "r²SCAN, with Löwdin's projections of the states", "program": "our DFT code", "known_error": "In our tests on 61 crystals, our DFT code and VASP agreed within 0.05 eV on a centre and 1 point on a share nine times in ten, but another choice of orbitals often changes a share by 10 to 60% of itself, and typically moves a centre by 0.1 eV, or by 0.3 for an early metal's d and 0.7 for a metal's p."}, "notes": ["Our DFT code projects the states on free atoms' orbitals, made orthogonal by Löwdin's method, and our own script averages over energy, so counts and shares are approximate.", "A shell's centre is the mean energy of the middle 80% of its filled states, over all its element's atoms, and its marks are the means around their 10% and 90% points. Its count includes its share of the bonds, so a formally empty shell has one too.", "Energies are from the Fermi level, and states are counted down to −12 eV, or −17 for Al 3p. A shell may have gaps between its marks, so its centre is a mean and needn't be a level. Weight in a distant band can pull a mark far out, and the centre too.", "Densities of states are of both spins, and are converged to about 5%, except beside narrow peaks and in dips. Those at the Fermi level are averaged over about 0.1 eV, so beside a steep edge they take in its tail.", "The rest of the states lies in shells that aren't named, such as most elements' outer s, or in no orbital, as between the atoms. Most metals' empty p shells aren't projected on, so their neighbours' counts and shares take in part of that weight.", "These states are calculated without spin–orbit coupling, which would split Pt 5d.", "The remaining notes are on the crystal's structure and ground state.", "r²SCAN puts the magnetic metals Cr, Fe and Co too low in energy beside many of their compounds, so one that has been made can seem unstable, most of all where that element is among its competing phases.", "r²SCAN can give a metal moments that are too large, or that the real one lacks, and can choose the wrong order."], "caution": "The crystal's structure or ground state is in some doubt; see the notes after the results.", "values": {"filled_shells": {"Fe 3d": {"electrons_per_atom": 7.1, "centre_eV": -1.46, "lower_mark_eV": -3.8, "upper_mark_eV": -0.3}, "Pt 5d": {"electrons_per_atom": 9.0, "centre_eV": -4.63, "lower_mark_eV": -6.5, "upper_mark_eV": -2.2}, "Al 3p": {"electrons_per_atom": 2.3, "centre_eV": -4.5, "lower_mark_eV": -8.5, "upper_mark_eV": -1.0}}, "states_at_the_fermi_level_per_eV_per_atom": 0.32, "mean_states_per_eV_per_atom_in_ranges_from_the_fermi_level": {"−1.5 to 0 eV": 0.88, "−0.3 to 0 eV": 0.72, "0 to 0.3 eV": 0.23, "0 to 1.5 eV": 0.28}, "shares_at_the_fermi_level_percent": {"Fe 3d": 60, "Al 3p": 20, "Pt 5d": 8, "the rest": 11}, "states_at_the_fermi_level_per_eV_per_atom_of_its_element": {"Fe 3d": 0.78, "Pt 5d": 0.11, "Al 3p": 0.13}}, "structure": {"cell": {"a": 5.956}, "sites": [["Fe", "4a", 0, 0, 0], ["Pt", "4b", 0.5, 0.5, 0.5], ["Al", "8c", 0.25, 0.25, 0.25]], "relaxed_in": "r²SCAN", "starting_structure": "a calculated one from the Alexandria database"}, "ground_state": {"method": "r²SCAN", "program": "our DFT code", "energy_above_hull_meV_per_atom": 75, "magnetic_order": "antiferromagnetic"}, "notes_on_the_results": {"notes": ["Within 1.5 eV of the Fermi level the density of states, per eV and atom and averaged over about 0.1 eV, is highest (1.36) at the lower end of that range. Within 1.5 eV of the Fermi level it is lowest (0.22) at +0.15 eV.", "The remaining notes are on the crystal's structure and ground state.", "Learned potentials relaxed some other structures of this formula and put them higher, and DFT didn't calculate them, so one may still be lower.", "In its magnetic order, a distortion strains the crystal by up to 1.7%, which is averaged out in the structure that is given."]}, "run_times": {"this_property": ["Our DFT code, r²SCAN single point with density of states (16 atoms, 7×7×7 k-mesh, 12×12×12 k-mesh for the density of states, spin-polarised): 49 s on 16 vCPUs (AMD EPYC)."]}}